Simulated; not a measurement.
{"formula": "CaMoO4", "space_group": "I4_1/amd", "property": "Seebeck coefficient against doping and temperature", "of": {"carriers": "holes"}, "method": {"name": "Boltzmann equation at a constant relaxation time, on HSE06's bands with spin–orbit coupling, as our own script fitted them to its levels and r²SCAN's", "program": "The DFT code and BoltzTraP2 26.3.1", "known_error": "In our only tests with gaps over 1 eV in r²SCAN, on three oxides and TiCoSb, whose gaps reach 2.2 eV, it fell short of all 14 measured coefficients, typically by a third."}, "notes": ["BoltzTraP2 interpolated the bands from 80 k-points that symmetry leaves distinct, and misses further points near the edges by about 1 meV.", "Each mass is that of one parabolic band with as many holes and the same conductivity or Seebeck coefficient.", "The values without an axis are for grains of all orientations side by side.", "While one sign of carrier conducts, the coefficient depends on how the relaxation time changes with energy, and not on its length. The second set of values has scattering in proportion to the density of states, which in doped crystals missed measurements by more, nearly always falling short, and sometimes had the wrong sign.", "Doping only moves the Fermi level in the static crystal's bands, which is crude at 10²¹ per cm³. Phonon drag and polarons are left out, and whether the crystal can be so doped or so heated isn't calculated.", "The remaining notes are on the crystal's structure and ground state.", "In a wide-gap oxide of Ti, V, Nb, Ta, Mo or W, the gap in r²SCAN is typically 0 to 15% below the measured edge of absorption, by our tests."], "caution": "Some of these results are doubtful; see the notes after them.", "values": {"net_doping_per_cm3": [1e+18, 1e+19, 1e+20, 1e+21], "seebeck_coefficient_microvolt_per_K": {"300 K": [778, 580, 382, 192], "600 K": [866, 668, 470, 275], "900 K": [905, 707, 509, 311]}, "seebeck_coefficient_with_scattering_by_density_of_states_microvolt_per_K": {"300 K": [725, 527, 329, 136], "600 K": [810, 612, 414, 221], "900 K": [866, 668, 470, 275]}, "seebeck_coefficient_by_axis_microvolt_per_K": {"a": {"300 K": [776, 577, 380, 191], "600 K": [864, 666, 468, 272], "900 K": [904, 705, 507, 309]}, "c": {"300 K": [783, 585, 387, 196], "600 K": [871, 673, 475, 279], "900 K": [909, 711, 512, 315]}}, "conductivity_over_relaxation_time_1e18_per_ohm_m_s": {"300 K": [0.0051, 0.051, 0.51, 5.2], "600 K": [0.0048, 0.048, 0.48, 4.7], "900 K": [0.0043, 0.043, 0.43, 4.2]}, "conductivity_over_relaxation_time_by_axis_1e18_per_ohm_m_s": {"a": {"300 K": [0.0054, 0.054, 0.55, 5.6], "600 K": [0.0051, 0.051, 0.51, 5.0], "900 K": [0.0045, 0.045, 0.45, 4.4]}, "c": {"300 K": [0.0043, 0.043, 0.43, 4.5], "600 K": [0.0042, 0.042, 0.42, 4.2], "900 K": [0.0039, 0.039, 0.39, 3.8]}}, "fermi_level_below_the_valence_band_top_eV": {"300 K": [-0.17, -0.11, -0.05, 0.03], "600 K": [-0.39, -0.27, -0.15, -0.03], "900 K": [-0.64, -0.46, -0.28, -0.1]}, "conductivity_mass_in_electron_masses": {"300 K": [5.6, 5.6, 5.5, 5.4], "600 K": [5.9, 5.9, 5.9, 5.9], "900 K": [6.6, 6.6, 6.6, 6.6]}, "seebeck_mass_in_electron_masses": {"300 K": [9.0, 9.0, 9.0, 9.0], "600 K": [9.0, 9.0, 9.0, 8.9], "900 K": [8.1, 8.1, 8.1, 8.0]}, "highest_power_factor_over_relaxation_time_1e10_W_per_m_K2_s": {"300 K": 19, "600 K": 36, "900 K": 41}, "doping_at_that_power_factor_per_cm3": {"300 K": 1e+21, "600 K": 1e+21, "900 K": 1e+21}, "seebeck_coefficient_at_that_power_factor_microvolt_per_K": {"300 K": 192, "600 K": 275, "900 K": 311}, "gap_of_these_bands_eV": 5.28}, "structure": {"origin_choice": 2, "cell": {"a": 7.358, "c": 6.599}, "sites": [["Ca", "4a", 0, 0.75, 0.125], ["Mo", "4b", 0, 0.25, 0.375], ["O", "16h", 0, 0.0615, 0.2095]], "relaxed_in": "r²SCAN", "starting_structure": "a guess, made by putting other elements into another crystal's structure, and relaxing or resizing it with learned potentials"}, "ground_state": {"method": "r²SCAN", "program": "dft", "energy_above_hull_meV_per_atom": 43, "magnetic_order": "none"}, "notes_on_the_results": {"notes": ["The holes are so heavy that they may hop rather than move in bands, which the calculation assumes.", "The bands are r²SCAN's, corrected by a fit to HSE06's own levels at 38 k-points. Near the edges the fit misses a point that is left out of it by about 1 meV, on average.", "The bands have a gap of 5.28 eV, against a gap of 4.20 eV in r²SCAN with spin–orbit coupling.", "Within 0.3 eV of their top, the valence bands have maxima at Γ (one valley), at Γ (one valley, 0.06 eV lower), at a point near k = (0, 0, 0.22) (2 valleys, 0.09 eV lower) and at Γ (one valley, shared by 2 bands, 0.16 eV lower). Here k is in the reciprocal axes of the conventional cell. Valleys with a barrier of under 15 meV between them count as one.", "The highest power factor is sought among the dopings of 10¹⁷ to 10²¹ per cm³ that give the coefficient the carriers' own sign, and leave the Fermi level within 0.5 eV of the gap. At 300, 600 and 900 K it is still rising at one of those limits.", "The remaining notes are on the crystal's structure and ground state.", "The crystal lies 43 meV per atom above another structure of this formula, a measured one (COD 1570754) in space group I4_1/a."]}, "run_times": {"this_property": ["r²SCAN+SOC single point with band energies, 2 runs (12 atoms, 45 k-points): 18 s (bands at 30 k-points) and 19 s (bands at 69 k-points) on 16 vCPUs (Intel Xeon).", "r²SCAN+SOC single point with band energies, 2 runs (12 atoms, 45 k-points): 17 s (bands at 5 k-points) and 20 s (bands at 6 k-points) on 4 vCPUs (Intel Xeon).", "Gaussian-process model of a hybrid's correction to the bands, 3 runs: 1 to 2 s each on 4 vCPUs (AMD EPYC), summing to 5 s.", "HSE06+SOC single point with band energies, 2 runs (12 atoms, 3×3×3 k-mesh, light settings): 39 s (bands at 14 k-points) and 44 s (bands at 18 k-points) on 16 vCPUs (AMD EPYC).", "BoltzTraP2, band interpolation and Boltzmann transport (12 atoms, 14 bands, 80 irreducible k-points): 5 s on 4 vCPUs (AMD EPYC).", "BoltzTraP2, band interpolation and search for valleys (12 atoms, 14 bands, 80 irreducible k-points): 3 s on 4 vCPUs (AMD EPYC).", "Together these used 35 vCPU-minutes."]}}